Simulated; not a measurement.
{"formula": "Zr2Be17", "space_group": "R-3m", "property": "orbital make-up of the electronic states", "method": {"name": "r²SCAN, with Löwdin's projections of the states", "program": "our DFT code", "known_error": "In our tests on 61 crystals, our DFT code and VASP agreed within 0.05 eV on a centre and 1 point on a share nine times in ten, but another choice of orbitals often changes a share by 10 to 60% of itself, and typically moves a centre by 0.1 eV, or by 0.3 for an early metal's d and 0.7 for a metal's p."}, "notes": ["Our DFT code projects the states on free atoms' orbitals, made orthogonal by Löwdin's method, and our own script averages over energy, so counts and shares are approximate.", "A shell's centre is the mean energy of the middle 80% of its filled states, over all its element's atoms, and its marks are the means around their 10% and 90% points. Its count includes its share of the bonds, so a formally empty shell has one too.", "Energies are from the Fermi level, and states are counted down to −17 eV. A shell may have gaps between its marks, so its centre is a mean and needn't be a level. Weight in a distant band can pull a mark far out, and the centre too.", "Densities of states are of both spins, and are converged to about 5%, except beside narrow peaks and in dips. Those at the Fermi level are averaged over about 0.1 eV, so beside a steep edge they take in its tail."], "caution": "Some of these results are doubtful; see the notes after them.", "values": {"filled_shells": {"Zr 4d": {"electrons_per_atom": 2.9, "centre_eV": -2.24, "lower_mark_eV": -5.3, "upper_mark_eV": -0.6}}, "states_at_the_fermi_level_per_eV_per_atom": 0.16, "mean_states_per_eV_per_atom_in_ranges_from_the_fermi_level": {"−1.5 to 0 eV": 0.23, "−0.3 to 0 eV": 0.15, "0 to 0.3 eV": 0.16, "0 to 1.5 eV": 0.15}, "shares_at_the_fermi_level_percent": {"Zr 4d": 31, "the rest": 69}, "states_at_the_fermi_level_per_eV_per_atom_of_its_element": {"Zr 4d": 0.47}}, "structure": {"cell": {"a": 7.51, "c": 10.975}, "sites": [["Zr", "6c", 0, 0, 0.3374], ["Be", "6c", 0, 0, 0.0963], ["Be", "9d", 0.5, 0, 0.5], ["Be", "18f", 0.2867, 0, 0], ["Be", "18h", 0.166, 0.834, 0.4911]], "relaxed_in": "r²SCAN", "starting_structure": "a calculated one from the Materials Project"}, "ground_state": {"method": "r²SCAN", "program": "our DFT code", "energy_above_hull_meV_per_atom": 0, "magnetic_order": "none"}, "notes_on_the_results": {"notes": ["Within 1.5 eV of the Fermi level the density of states, per eV and atom and averaged over about 0.1 eV, is highest (0.37) at −1.20 eV. Within 1.5 eV of the Fermi level it is lowest (0.11) at +1.15 eV.", "The rest of the states lies in shells that aren't named, such as most elements' outer s, or in no orbital, as between the atoms. At the Fermi level it is so large that the named shells are a poor description. Most metals' empty p shells aren't projected on, so their neighbours' counts and shares take in part of that weight."]}, "run_times": {"this_property": ["Our DFT code, r²SCAN single point with density of states (19 atoms, 7×7×7 k-mesh, 12×12×12 k-mesh for the density of states): 12 s on 16 vCPUs (AMD EPYC)."]}}